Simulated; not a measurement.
{"defect": "a vacancy of O", "place": "3.7 Å into the amorphous Y₂O₃ from interface 1, amorphous Y₂O₃ under amorphous SiO₂", "stack": "amorphous Y₂O₃ on amorphous SiO₂", "series": ["the O vacancy in a stack of amorphous Y₂O₃ on amorphous SiO₂, by its depth at interface 1, amorphous Y₂O₃ under amorphous SiO₂"], "model": "The clean cell has 205 atoms and is 11.0 × 11.0 Å in the plane. It repeats 12 Å of amorphous Y₂O₃ and 13 Å of amorphous SiO₂, with no vacuum. The periodic stack has 12 Å of amorphous Y₂O₃ and 13 Å of amorphous SiO₂, with two abrupt interfaces and no hydrogen. Both glasses were melted and quenched together, with walls to keep their cations from mixing, on the learned potential NEP89, and then annealed on the learned potential PET-MAD, while a restraint kept the layers from polarising along the normal. This one was chosen from 8 that r²SCAN relaxed, by their energies, gaps, built-in fields and odd coordinations. r²SCAN aged it by keeping whichever of 770 local disturbances lowered it, and relaxed its atoms and its period at a fixed area. The disorder of so small a cell leaves a built-in field of about 0.5 V/nm in the amorphous Y₂O₃, in r²SCAN. It is one model of many possible local structures.", "method": "Plane-wave PAW DFT in our DFT code, with waves that fade out about a cutoff of 510 eV and end at 561, the one k-point (¼, ¼, ¼) and 0.01 eV of Gaussian smearing. The meta-GGA r²SCAN and the screened hybrid HSE06 each relaxed all the atoms, at a fixed lattice. The learned potential PET-MAD, which knows no charge, relaxed 34 starts near this site and proposed 6 forms. Rough neutral single points, and then the relaxed states' orbitals, suggested which charges could be stable with the Fermi level between about -0.2 and 5.4 eV on HSE06's scale below. No charge past ±4 was tried, nor past ±2 in a cell that differs from the clean one only by an O atom or an added H. r²SCAN relaxed the likeliest forms, and some that were built by rule, with the charge +2, +1, 0, −1 or −2. In each charge that it held, it also relaxed any new form among the lowest two that another learned potential found from those forms and 32 or more distortions. That search had two rounds, whose starts and forms are counted together, repeats included. The second had more and other distortions, and handed up to twice as many forms to r²SCAN. In the end each charge's Gaussian was moved across the layers from the defect's centre, by its fitted dipole over that charge and by 4 Å at most. The dipole was fitted again there, and that correction is the one used unless it gave a lower energy. The forms were then ranked again. HSE06 relaxed the lowest of them and further starts, with the charge +2, +1, 0 or −1. Each charge's lowest state was then solved again, in every functional, with a free spin and a search for lower electronic states. A charge counts only if it stays at the defect. Its periodic images are removed by this study's own solution of Komsa and Pasquarello's model, with a Gaussian charge and a fitted dipole between layers of calculated permittivity, lined up at the far atoms. As a check, HSE06 relaxed each state again in a cell of twice the area, without that search. A layer's band edges are calculated apart, in the same functional on a k-mesh, and lined up by the potential at its inner atoms. They are the bulk material's, and lack a thin layer's confinement, though a monolayer's are those of the lone sheet. A crystal's have r²SCAN's shift from spin–orbit coupling, which nothing else has, and a glass's lie in the tails of its bands. No energy has vibrations or temperature.", "known_errors": "Against 10 measured levels of dangling bonds at Si and SiC under SiO₂, HSE06 was 0.58 eV off on average (28% of the gap). That failed our check, as it did no better between like cases than predicting no change. On Si its +1/0 levels were on average 0.31 eV too low (28%), and its 0/−1 levels 0.13 eV too high (12%). On SiC those of a C adatom over a second-layer C, which may not be the measured centre, were 2.01 eV too high (62%). Against 46 measured levels of main-group defects in bulk crystals, placed in the middle of such stacks' channels, HSE06 gave a value for 43, and was 0.13 eV off on average (7% of the gap). That missed our marks, but beat predicting no change between like cases. Against 24 measured levels of transition metals placed likewise, HSE06 was 0.18 eV off on average (13% of the gap). That passed our check. Against 9 measured levels in insulators, which are less surely assigned, HSE06 gave a value for 7, and was 0.54 eV off on average (8% of the insulator's calculated gap), mostly too low. That missed our marks, but beat predicting no change between like cases. Against 36 measured valence offsets at insulators, HSE06 was 0.73 eV off on average (36% of their size), mostly too low. That missed our marks, but beat predicting no change between like cases. HSE06's isotropic hyperfine couplings were a median of 22% from 9 measured ones. That missed our marks, but beat predicting no change between like cases. A 4×4 k-mesh moved r²SCAN's formation energies of seven defects by up to 0.03 eV (about 1%) in a stack on Si that is 12 Å wide, and a Si vacancy's by 0.18 eV (about 5%) in one of 11 Å. The search for forms had one round unless the method says two, and it can miss a lower one, above all in a glass. After one round, a harder search put some charge over 0.1 eV lower in r²SCAN in 18 of 70 random defects, by 0.55 eV on average (19% of those formation energies) and up to 1.3. After two, a third round did so in 8 of 50 others, by 0.47 eV on average (23% of those formation energies) and up to 1.0. A state with fewer than two unpaired electrons had our DFT code's light search for lower electronic states, and its standard one lowered none of 180 such states. In 139 defects, VASP's r²SCAN levels on the same structures differed by 0.02 eV on average (0.8% of the first layer's HSE06 gap).", "notes": ["No vacancy was annealed. An ionic glass can close up around an ionised one, so charge +2 may reach lower forms, which would raise its levels. In two bulk cells of amorphous IGZO, anneals gained 0.5 to 0.9 eV, though much of that may have been the glass's own ageing."], "conventions": "Edges, levels and orbitals count from each functional's own valence edge of amorphous Y₂O₃, where that layer comes nearest to the defect. A formation energy has the Fermi level there, and exchanges atoms with O₂ molecules. Atoms keep their numbers in the clean stack. The near atoms' places count from the defect's centre, with z across the layers. Each is at its periodic image nearest that, so a bond may cross the cell's edge. An IAO charge is an atom's charge in our DFT code's intrinsic atomic orbitals. A distortion includes any shift of whole layers against each other, which so small a cell can exaggerate.", "the_site_in_the_clean_stack_in_HSE06": {"atoms": [{"atom": "O145", "bonds_angstrom": ["Y 2.168", "Y 2.190", "Y 2.381"], "bond_angles_degrees": [96.8, 121.1, 129.7], "iao_charge": -0.82}], "distances_between_its_neighbours_angstrom": [3.4, 3.95, 3.98]}, "band_edges_eV": {"HSE06": {"amorphous Y₂O₃": {"valence": 0.0, "conduction": 5.15}, "amorphous SiO₂": {"valence": -1.56, "conduction": 5.91}}, "HISS": {"amorphous Y₂O₃": {"valence": 0.0, "conduction": 5.89}, "amorphous SiO₂": {"valence": -1.8, "conduction": 6.75}}, "TASK": {"amorphous Y₂O₃": {"valence": 0.0, "conduction": 5.53}, "amorphous SiO₂": {"valence": -1.62, "conduction": 6.87}}, "r²SCAN": {"amorphous Y₂O₃": {"valence": 0.0, "conduction": 4.19}, "amorphous SiO₂": {"valence": -1.42, "conduction": 4.95}}}, "lowest held charges as the Fermi level rises through the gap of amorphous Y₂O₃": {"HSE06": ["+2", "+1", "0"], "HISS": ["+2", "+1", "0"], "TASK": ["+2", "+1", "0"], "r²SCAN": ["+2", "+1", "0"]}, "charge_transition_levels": [{"charges": "+2/+1", "eV": {"HSE06": 3.52, "HISS": 4.07, "TASK": 3.63, "r²SCAN": 2.91}, "against amorphous Y₂O₃": {"in the gap": ["HSE06", "HISS", "TASK", "r²SCAN"]}, "in_HSE06": {"both_charges_can_be_the_lowest": true, "mass_weighted_distortion_angstrom_root_u": 10.7, "note": "The two charges differ in their bonds, so the distortion and any relaxation energy include that rebonding, which may have a barrier.", "from the edges of amorphous Y₂O₃, eV": {"over_valence": 3.52, "under_conduction": 1.63}, "from the edges of amorphous SiO₂, eV": {"over_valence": 5.08, "under_conduction": 2.39}, "at the fixed atoms of charge +2": {"vertical_level_eV": 4.96, "relaxation_energy_eV": 1.44}, "at the fixed atoms of charge +1": {"vertical_level_eV": 2.2, "relaxation_energy_eV": 1.32}, "eV in a cell of twice the area": 3.5}}, {"charges": "+1/0", "eV": {"HSE06": 3.92, "HISS": 4.51, "TASK": 3.86, "r²SCAN": 3.29}, "against amorphous Y₂O₃": {"in the gap": ["HSE06", "HISS", "TASK", "r²SCAN"]}, "in_HSE06": {"both_charges_can_be_the_lowest": true, "mass_weighted_distortion_angstrom_root_u": 5.0, "from the edges of amorphous Y₂O₃, eV": {"over_valence": 3.92, "under_conduction": 1.23}, "from the edges of amorphous SiO₂, eV": {"over_valence": 5.48, "under_conduction": 1.99}, "at the fixed atoms of charge +1": {"vertical_level_eV": 4.82, "relaxation_energy_eV": 0.9}, "at the fixed atoms of charge 0": {"vertical_level_eV": 3.01, "relaxation_energy_eV": 0.91}, "eV in a cell of twice the area": 3.94}}], "U = E(q+1) + E(q−1) − 2E(q), in eV, by q": {"+1": {"HSE06": 0.4, "HISS": 0.44, "TASK": 0.23, "r²SCAN": 0.38}}, "charge_states": [{"charge": "+2", "formation_energy_eV": {"HSE06": -1.36, "HISS": -2.15, "r²SCAN": 0.17}, "in_HSE06": {"net_spin_moment_mu_B": 0, "atoms": [{"atom": "Y3", "bonds_angstrom": {"O44": 2.204, "O79": 2.271, "O140": 2.396, "O53": 2.417, "O196": 2.505, "O42": 2.511, "O180": 2.527}, "iao_charge": 1.38, "iao_charge_in_the_clean_stack": 1.29}, {"atom": "Y2", "bonds_angstrom": {"O204": 2.234, "O60": 2.249, "O146": 2.316, "O201": 2.374, "O176": 2.393, "O88": 2.58}, "iao_charge": 1.25, "iao_charge_in_the_clean_stack": 1.21}, {"atom": "Y9", "bonds_angstrom": {"O175": 2.174, "O143": 2.204, "O176": 2.322, "O79": 2.364, "O72": 2.391, "O44": 2.694}, "iao_charge": 1.21, "iao_charge_in_the_clean_stack": 1.23}, {"atom": "Y37", "bonds_angstrom": {"O144": 2.208, "O196": 2.211, "O155": 2.259, "O92": 2.278, "O180": 2.403, "O202": 2.473}, "iao_charge": 1.36, "iao_charge_in_the_clean_stack": 1.36}, {"atom": "O44", "bonds_angstrom": {"Y3": 2.204, "Y34": 2.272, "Y15": 2.328, "Y9": 2.694}, "bond_angles_degrees": [90.7, 96.7, 107.1, 117.5, 119.3, 122.5], "iao_charge": -0.84, "iao_charge_in_the_clean_stack": -0.82}], "distances_across_the_defect_angstrom": {"Y3–Y9": 3.67, "Y2–Y9": 4.13, "Y3–Y2": 4.75}, "new_bonds_angstrom": {"Y2–O176": 2.39, "Y3–O180": 2.53, "Y3–O196": 2.51, "Y9–O44": 2.69, "Y21–O201": 2.68, "Y25–O72": 2.74}, "broken_bonds_angstrom": {"Y37–O44": 3.43}, "largest_move_of_a_host_atom_angstrom": {"within 5 Å": 0.89, "beyond": 0.43}, "localised_orbitals": [{"eV": 4.72, "spin": "both", "filling": 0.0, "share_on_the_near_atoms": 0.76, "largest_shares": {"Y2": 0.14, "Y3": 0.1, "O176": 0.07, "O44": 0.07}}], "included_correction_for_periodic_images_eV": 0.2, "near_atoms_angstrom": {"O176": [1.74, 0.64, -1.2], "Y2": [0.11, 2.3, -0.63], "Y9": [1.22, -1.62, -1.32], "O44": [-0.05, -2.67, 0.81], "Y3": [0.84, -1.34, 2.33], "O175": [-0.69, -1.45, -2.34], "O79": [2.43, -1.39, 0.7], "O53": [-1.05, 0.02, 2.97], "O201": [-2.26, 2.12, -0.59], "O146": [-0.64, 2.8, 1.5], "O42": [1.97, 0.9, 2.43], "Y32": [3.3, 0.88, 0.45], "Y21": [-2.14, 0.49, -2.71], "O88": [2.3, 3.03, 0.51], "Y34": [-2.3, -3.03, 0.83], "O204": [-0.4, 2.72, -2.77], "O186": [-3.73, -0.38, -1.41], "O143": [2.14, -1.88, -3.3], "O72": [1.54, -3.98, -1.47], "O196": [-0.9, -2.33, 3.83], "O60": [0.02, 4.55, -0.56], "O140": [2.34, -0.88, 4.14], "Y15": [0.97, -4.72, 0.45], "O180": [1.58, -3.25, 3.8], "O144": [-1.8, -4.77, 1.95], "Y37": [-0.47, -4.5, 3.69], "O155": [1.15, 5.39, 2.57], "O92": [-2.49, -4.96, 4.63], "O202": [-0.38, 5.42, 5.91]}}, "change of HSE06's formation energy in a cell of twice the area, eV": 0.02}, {"charge": "+1", "formation_energy_eV": {"HSE06": 2.16, "HISS": 1.91, "r²SCAN": 3.09}, "in_HSE06": {"net_spin_moment_mu_B": 1, "atoms": [{"atom": "Y3", "bonds_angstrom": {"O44": 2.188, "O79": 2.237, "O140": 2.368, "O53": 2.38, "O42": 2.47, "O196": 2.57}, "iao_charge": 1.2, "iao_charge_in_the_clean_stack": 1.29}, {"atom": "Y2", "bonds_angstrom": {"O201": 2.217, "O204": 2.221, "O60": 2.232, "O146": 2.239, "O88": 2.743}, "iao_charge": 1.11, "iao_charge_in_the_clean_stack": 1.21}, {"atom": "Y9", "bonds_angstrom": {"O176": 2.201, "O175": 2.211, "O143": 2.266, "O72": 2.291, "O79": 2.398}, "iao_charge": 1.13, "iao_charge_in_the_clean_stack": 1.23}], "distances_across_the_defect_angstrom": {"Y3–Y9": 3.78, "Y2–Y9": 4.3, "Y3–Y2": 4.56}, "new_bonds_angstrom": {"Y3–O196": 2.57}, "largest_move_of_a_host_atom_angstrom": {"within 5 Å": 0.44, "beyond": 0.13}, "hirshfeld_spins": {"Y2": 0.23, "Y3": 0.22, "Y9": 0.15, "Y21": 0.06}, "hyperfine_couplings_MHz": [{"atom": "Y2", "isotope": "Y-89", "isotropic": -70.5, "principal_values": [-82.9, -64.7, -64.0]}, {"atom": "Y3", "isotope": "Y-89", "isotropic": -55.4, "principal_values": [-60.4, -53.0, -52.7]}, {"atom": "Y9", "isotope": "Y-89", "isotropic": -21.3, "principal_values": [-25.4, -19.5, -19.1]}, {"atom": "Y34", "isotope": "Y-89", "isotropic": -6.1, "principal_values": [-7.7, -5.3, -5.2]}], "localised_orbitals": [{"eV": 2.76, "spin": "up", "filling": 1.0, "share_on_the_near_atoms": 0.93, "largest_shares": {"Y2": 0.22, "Y3": 0.19, "Y9": 0.1, "O175": 0.07}}, {"eV": 4.4, "spin": "down", "filling": 0.0, "share_on_the_near_atoms": 0.86, "largest_shares": {"Y2": 0.17, "Y3": 0.15, "Y9": 0.09, "O175": 0.08}}, {"eV": 5.26, "spin": "up", "filling": 0.0, "share_on_the_near_atoms": 0.7, "largest_shares": {"Y2": 0.18, "Y3": 0.09, "Y21": 0.09, "O175": 0.05}}, {"eV": 5.42, "spin": "up", "filling": 0.0, "share_on_the_near_atoms": 0.59, "largest_shares": {"Y2": 0.12, "Y34": 0.09, "O175": 0.05, "Y21": 0.05}}], "included_correction_for_periodic_images_eV": 0.04, "near_atoms_angstrom": {"Y2": [-0.21, 2.37, -0.54], "Y9": [1.37, -1.51, -1.5], "Y3": [0.7, -1.16, 2.2], "O79": [2.33, -1.38, 0.69], "O176": [2.39, 0.44, -1.48], "O175": [-0.6, -1.51, -2.5], "O53": [-1.11, 0.13, 3.05], "O42": [1.96, 0.95, 2.46], "O44": [-0.1, -3.01, 1.34], "Y32": [3.26, 0.86, 0.49], "O146": [-0.76, 2.95, 1.55], "O201": [-2.43, 2.36, -0.55], "Y21": [-2.08, 0.41, -2.77], "O88": [2.26, 2.99, 0.48], "O204": [-0.36, 2.61, -2.74], "Y34": [-2.34, -2.98, 0.9], "O186": [-3.72, -0.32, -1.44], "O72": [1.66, -3.78, -1.39], "O196": [-0.84, -2.2, 3.98], "O60": [0.0, 4.59, -0.59], "O143": [2.15, -2.02, -3.57], "O140": [2.17, -0.94, 4.05]}}, "change of HSE06's formation energy in a cell of twice the area, eV": -0.01}, {"charge": "0", "formation_energy_eV": {"HSE06": 6.08, "HISS": 6.42, "r²SCAN": 6.37}, "in_HSE06": {"net_spin_moment_mu_B": 0, "atoms": [{"atom": "Y3", "bonds_angstrom": {"O44": 2.195, "O79": 2.213, "O53": 2.388, "O140": 2.428, "O42": 2.465, "O196": 2.713}, "iao_charge": 1.08, "iao_charge_in_the_clean_stack": 1.29}, {"atom": "Y2", "bonds_angstrom": {"O201": 2.155, "O146": 2.222, "O204": 2.225, "O60": 2.325}, "bond_angles_degrees": [75.6, 79.8, 81.8, 90.2, 96.6, 153.9], "iao_charge": 0.98, "iao_charge_in_the_clean_stack": 1.21}, {"atom": "Y9", "bonds_angstrom": {"O176": 2.18, "O175": 2.252, "O72": 2.287, "O143": 2.374, "O79": 2.4}, "iao_charge": 1.06, "iao_charge_in_the_clean_stack": 1.23}], "distances_across_the_defect_angstrom": {"Y3–Y9": 3.66, "Y2–Y9": 4.27, "Y3–Y2": 4.4}, "new_bonds_angstrom": {"Y3–O196": 2.71}, "largest_move_of_a_host_atom_angstrom": {"within 5 Å": 0.26, "beyond": 0.14}, "localised_orbitals": [{"eV": 3.44, "spin": "both", "filling": 1.0, "share_on_the_near_atoms": 0.91, "largest_shares": {"Y2": 0.22, "Y3": 0.18, "Y9": 0.12, "O175": 0.06}}, {"eV": 5.46, "spin": "both", "filling": 0.0, "share_on_the_near_atoms": 0.67, "largest_shares": {"Y2": 0.13, "Y3": 0.09, "Y34": 0.08, "Y32": 0.04}}, {"eV": 5.62, "spin": "both", "filling": 0.0, "share_on_the_near_atoms": 0.57, "largest_shares": {"Y2": 0.14, "Y21": 0.07, "Y3": 0.06, "Y9": 0.05}}], "included_correction_for_periodic_images_eV": 0.0, "near_atoms_angstrom": {"Y3": [0.63, -1.05, 2.08], "Y2": [-0.43, 2.32, -0.54], "Y9": [1.33, -1.45, -1.49], "O79": [2.33, -1.36, 0.69], "O176": [2.59, 0.34, -1.53], "O175": [-0.61, -1.59, -2.62], "O42": [1.95, 1.0, 2.45], "O44": [-0.1, -3.01, 1.42], "O53": [-1.12, 0.18, 3.14], "Y32": [3.25, 0.88, 0.47], "O146": [-0.82, 2.99, 1.55], "Y21": [-2.07, 0.31, -2.78], "O201": [-2.58, 2.49, -0.58], "O204": [-0.35, 2.61, -2.74], "Y34": [-2.34, -2.9, 0.9], "O88": [2.34, 3.06, 0.47], "O186": [-3.79, -0.3, -1.49], "O72": [1.67, -3.7, -1.36], "O140": [2.12, -0.93, 4.0], "O60": [0.01, 4.61, -0.56], "O196": [-0.85, -2.18, 4.05], "O143": [2.15, -2.06, -3.63]}}, "change of HSE06's formation energy in a cell of twice the area, eV": 0.01}], "to_add_to_HSE06's_formation_energies_eV": {"with O from amorphous Y₂O₃ that is in equilibrium with the element Y": -5.96}, "charges_tried_and_not_held": {"HSE06": {"−1": "the charge or a change of bonds went elsewhere in the stack"}, "r²SCAN": {"−1": "the charge or a change of bonds went elsewhere in the stack", "−2": "an electron lay in the stack's own empty states, wholly or in part"}}, "agreement_of_the_functionals": {"formation_energies_of_one_sign": "2 of 3"}, "run_times": ["r²SCAN relaxation in our DFT code (205 atoms): 38 s on 16 vCPUs (AMD EPYC).", "search of the defect's forms with the learned potential PET-MAD, 2 runs (204 atoms): 168 to 226 s each on 16 vCPUs (AMD EPYC).", "r²SCAN single point with a search for lower states in our DFT code (205 atoms): 169 s on 16 vCPUs (AMD EPYC).", "r²SCAN rough single points on the proposed forms in our DFT code (204 atoms): 86 s on 16 vCPUs (AMD EPYC 9755).", "r²SCAN relaxation in our DFT code, 15 runs (204 to 205 atoms): 11 to 18 s each on one H100.", "relaxations with a learned potential, and not DFT, 6 runs (204 atoms): 7 to 17 s each on one shared H100.", "r²SCAN single point with a search for lower states in our DFT code, 4 runs (204 atoms): 12 to 18 s each on one H100.", "HSE06 relaxation in our DFT code (205 atoms): 310 s on 16 vCPUs (AMD EPYC).", "HSE06 single point with a search for lower states in our DFT code (205 atoms): 32 s on one H200.", "HSE06 relaxation in our DFT code, 9 runs (204 to 410 atoms): 15 to 58 s each on one H100.", "HSE06 single point with a search for lower states in our DFT code, 7 runs (204 atoms): 30 to 45 s each on one H100.", "HISS single point with a search for lower states in our DFT code, 3 runs (204 atoms): 46 to 58 s each on one H100.", "HISS single point with a search for lower states in our DFT code (205 atoms): 56 s on one H200.", "TASK single point with a search for lower states in our DFT code, 3 runs (204 atoms): 13 to 22 s each on one H100.", "TASK single point with a search for lower states in our DFT code (205 atoms): 130 s on 16 vCPUs (AMD EPYC)."]}